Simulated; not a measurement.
{"step": "As–H → bare As + H on a nearby anion", "site": "a dangling bond on As, backed by two Ga and one As", "place": "1.2 Å into the GaAs from interface 1, the upper As-terminated (001) face of GaAs under Al₂O₃", "stack": "Al₂O₃ on As-terminated GaAs(001)", "series": ["the step X–H → bare X + H on a nearby anion (X is the site's own atom), at the dangling bonds in a stack of Al₂O₃ on As-terminated GaAs(001)"], "model": "The clean cell has 242 atoms and is 11.3 × 11.3 Å in the plane. It repeats 19 Å of GaAs and 12 Å of amorphous Al₂O₃, with no vacuum. The cell is a periodic stack of 19 Å of GaAs(001), at its own r²SCAN lattice in the plane, and 12 Å of amorphous Al₂O₃, of about 3.1 g/cm³. The channel's two faces have 12 As–Al and 4 As–H bonds, and 4 As–As between their own atoms. The film has just enough oxygen to close every shell. The learned potentials NEP89 and PET-MAD melted the film and cooled it over about 110 ps, with restraints that kept the faces' chosen bonds, the layers and a small dipole, and kept it from crystallising. It was chosen from several such quenches for a clean gap and a weak field in the channel, in r²SCAN. r²SCAN made and undid 24 defects in it, to let it settle, and relaxed its atoms and its period. A real interface has many local structures, and this is only one model. Its faces' As was allowed to bond to the film's metal but not to O, which sets a large dipole. Eight As atoms there are threefold. In HSE06 the film's bands, and probably its defects' levels with them, lie 1.0 eV lower against the channel than on a cation-terminated (001) face, and the barrier for electrons is 0.4 eV in place of 1.4. Measured barriers are nearer the latter.", "method": "Plane-wave PAW DFT in our DFT code, with waves that fade out about a cutoff of 510 eV and end at 561, the one k-point (¼, ¼, ¼) and 0.01 eV of Gaussian smearing. A model of springs sketched routes for this step, with its possible partners and the sides from which they meet. A learned potential followed those, and proposed 4 routes. The meta-GGA r²SCAN took a single point at each one's top, and relaxed the ends of the lowest 2, with all atoms free in a fixed lattice. It ran a climbing-image nudged elastic band of five inner images on 2 of them, and the one with about the lowest top is given, with a preference for the named bonds and for low ends. The screened hybrid HSE06 then relaxed that route's ends and band again. The values in the double range-separated hybrid HISS are single points on HSE06's structures. The values in the GGA RPBE are single points on r²SCAN's structures. The periodic images of each stage's fitted dipole are removed by this study's own model of layered dielectrics. Every functional's start, top and end were solved with a search for lower electronic states. This is one step at one site of one model, and another mechanism can be lower. The energies have no vibrations, tunnelling or temperature.", "known_errors": "Against 10 measured activation energies of H₂'s reaction with dangling bonds and of the H's loss, with zero-point terms, HSE06 was 0.35 eV off on average (16% of their size). That missed our marks, but beat predicting no change between like cases. The others' mean misses were: HISS 0.36 eV (17%), r²SCAN 0.39 eV (18%). At the Si and Ge of a channel, its barriers counted from H₂ in the gas were on average 0.33 eV too low (21%), and its energies to free an H atom 0.48 eV too high (18%). Some of the measured barriers count from H₂ dissolved in the oxide, which could move that first error by 0.1 eV (6%) either way. Those are all in Si, SiGe, SiC or SiO₂, and no other material's, passivant's or step's energy was checked. In 162 cases drawn at random, a wider search from another seed found a top over 0.1 eV lower in r²SCAN for 11, by up to 1.05 eV (65% of its barrier). In 124 cases, VASP's r²SCAN barrier on the same structures differed by 0.01 eV on average (0.9%).", "conventions": "The reaction energy is the end's less the start's. Each is this route's own local minimum, with the reactants or the products side by side, and their lowest form can lie well under it. Atoms keep their numbers in the clean stack, but for added ones and the site's own H, which follow those, and z runs across the layers. Each near atom is given in one periodic image, so a bond may cross the cell's edge. An IAO charge is an atom's charge in our DFT code's intrinsic atomic orbitals.", "bonds_in_HSE06": {"broken": ["As99–H243", "Al180–O194", "O215–Al223"], "formed": ["O133–H243"]}, "barrier_eV": {"HSE06": 1.59, "HISS": 1.84, "r²SCAN": 1.54, "RPBE": 1.25}, "reverse_barrier_eV": {"HSE06": 1.14, "HISS": 1.28, "r²SCAN": 1.07, "RPBE": 0.99}, "reaction_energy_eV": {"HSE06": 0.45, "HISS": 0.56, "r²SCAN": 0.47, "RPBE": 0.27}, "agreement_of_the_functionals": {"spread_of_the_barrier": "0.59 eV, or 37% of HSE06's barrier", "all_give_the_reaction_energy_one_sign": true}, "paths": {"HSE06": {"distance_along_it_angstrom": [0.0, 0.95, 1.77, 2.76, 3.82, 4.83, 5.83], "uncorrected_energy_eV": [0.0, 0.06, 0.53, 1.59, 0.6, 0.48, 0.45], "lengths_angstrom": {"As99–H243": [1.51, 1.51, 1.52, 1.79, 2.66, 3.0, 3.15], "O133–H243": [3.17, 2.95, 2.41, 1.42, 0.97, 0.97, 0.97], "Al180–O194": [2.09, 2.1, 2.11, 2.12, 2.14, 2.15, 2.77], "O215–Al223": [2.2, 2.19, 2.12, 2.1, 2.12, 2.19, 2.61]}}, "r²SCAN": {"distance_along_it_angstrom": [0.0, 0.92, 1.92, 2.84, 3.48, 4.33, 5.01], "uncorrected_energy_eV": [0.0, 0.05, 0.38, 1.55, 0.76, 0.5, 0.47], "lengths_angstrom": {"As99–H243": [1.52, 1.51, 1.54, 1.93, 2.59, 3.03, 3.14], "O133–H243": [3.15, 2.98, 2.4, 1.39, 0.99, 0.98, 0.98], "Al180–O194": [2.12, 2.53, 2.74, 2.76, 2.77, 2.78, 2.77], "O215–Al223": [2.26, 2.5, 2.6, 2.6, 2.6, 2.64, 2.65]}}}, "hydrogen's_vibrations_in_r²SCAN": {"moving_atoms_with_all_others_held": ["H243"], "harmonic_modes_per_cm": {"start": [515, 593, 2133], "top": ["1351i", 978, 1118], "end": [728, 972, 3440]}, "zero_point_energy_to_add_eV": {"barrier": {"H": -0.071, "D": -0.05}, "reverse_barrier": {"H": -0.189, "D": -0.134}, "reaction_energy": {"H": 0.118, "D": 0.083}}}, "rates": {"about": "Estimates as (kT/h) exp(−barrier/kT), with any zero-point term above, and with no entropy or tunnelling. They are for atoms that already lie as at that end, so the supply of a reactant isn't in them. A barrier under 0.15 eV has none, nor has a path with no top between its ends, or an end that is held or that lies over a dip. The isotope ratio is from the harmonic partition functions of the modes above. An error of 0.1 eV is a factor of 18 at 125 °C, and of 6 at 400 °C.", "forward at 125 °C": {"log10_per_second": {"HSE06": -6.3, "HISS": -9.5, "r²SCAN": -5.7, "RPBE": -2.0}, "spread_in_decades": 7.5, "rate_over_that_with_D_for_every_moving_H": 2.2}, "forward at 400 °C": {"log10_per_second": {"HSE06": 1.8, "HISS": -0.1, "r²SCAN": 2.1, "RPBE": 4.3}, "spread_in_decades": 4.4, "rate_over_that_with_D_for_every_moving_H": 1.7}, "reverse at 125 °C": {"log10_per_second": {"HSE06": 0.9, "HISS": -0.9, "r²SCAN": 1.8, "RPBE": 2.8}, "spread_in_decades": 3.7, "rate_over_that_with_D_for_every_moving_H": 5.3}, "reverse at 400 °C": {"log10_per_second": {"HSE06": 6.0, "HISS": 5.0, "r²SCAN": 6.6, "RPBE": 7.1}, "spread_in_decades": 2.1, "rate_over_that_with_D_for_every_moving_H": 2.8}}, "electrons_in_HSE06": {"gap of GaAs, eV": 1.25, "start": {"iao_charges": {"H243": -0.03, "As99": 0.14, "O133": -0.91}}, "top": {"iao_charges": {"H243": 0.19, "As99": -0.07, "O133": -0.86}}, "end": {"iao_charges": {"H243": 0.42, "As99": -0.13, "O133": -0.75}}}, "ends_in_HSE06": {"start": [{"atom": "H243", "bonds_angstrom": {"As99": 1.512}}, {"atom": "As99", "bonds_angstrom": {"H243": 1.512, "As98": 2.495, "Ga91": 2.53, "Ga92": 2.54}, "bond_angles_degrees": [100.0, 103.2, 111.2, 111.6, 113.1, 116.1]}, {"atom": "O133", "bonds_angstrom": {"Al140": 1.819, "Al206": 1.838, "Al230": 1.862}, "bond_angles_degrees": [99.1, 103.2, 133.6]}], "end": [{"atom": "H243", "bonds_angstrom": {"O133": 0.973}}, {"atom": "As99", "bonds_angstrom": {"Ga91": 2.528, "As98": 2.536, "Ga92": 2.575}, "bond_angles_degrees": [101.4, 105.8, 106.0]}, {"atom": "O133", "bonds_angstrom": {"H243": 0.973, "Al140": 1.944, "Al206": 1.978, "Al230": 2.141}, "bond_angles_degrees": [94.3, 97.5, 97.8, 114.4, 122.6, 128.5]}]}, "near_atoms_in_HSE06_angstrom": {"start": {"H243": [0.8, -1.03, -0.09], "O133": [-1.11, 0.97, 1.46], "As99": [1.26, -1.3, -1.5], "O238": [1.56, 0.12, 1.75], "Al206": [0.51, 1.71, 1.91], "O168": [-2.27, -1.25, 1.21], "Al210": [0.88, -1.46, 2.31], "Al140": [-1.98, 2.48, 0.92], "Ga92": [2.16, 0.82, -2.59], "Ga91": [-0.79, -2.32, -2.59], "O212": [-0.31, -2.73, 2.14], "O193": [-0.61, 3.29, 1.93], "Al230": [-2.42, 0.06, 2.43], "Al213": [-3.3, -2.15, 0.1], "O161": [0.39, 1.68, 3.68], "As98": [3.02, -3.01, -1.07], "As104": [-2.46, 2.81, -1.34], "O139": [2.17, -2.69, 2.32], "O149": [-2.4, 1.54, 3.65], "O137": [-2.27, -1.31, 3.68], "O186": [-3.6, 2.77, 1.63], "Al195": [-1.08, 2.76, 3.89], "O218": [-4.27, 0.38, 2.3], "Al223": [-1.18, -2.24, 8.0], "O194": [-1.38, -3.9, 8.47], "O215": [-1.45, -1.85, 10.14], "Al180": [-1.45, -3.82, 10.56]}, "top, those over 0.1 Å from the start": {"H243": [0.0, 0.0, 0.0], "O133": [-0.62, 0.97, 0.83], "As99": [0.91, -0.92, -1.23], "O238": [1.68, 0.03, 1.77], "Al206": [0.68, 1.66, 1.8], "O168": [-2.23, -1.19, 1.32], "Al140": [-1.84, 2.35, 0.79], "Ga92": [1.99, 0.87, -2.56], "Ga91": [-0.81, -2.12, -2.54], "O193": [-0.59, 3.18, 1.94], "Al230": [-2.67, -0.16, 2.66], "O161": [0.44, 1.57, 3.58], "As98": [2.78, -2.73, -0.91], "As104": [-2.56, 2.94, -1.36], "O149": [-2.32, 1.41, 3.48], "O137": [-2.33, -1.5, 3.78], "O186": [-3.54, 2.66, 1.58], "Al195": [-0.99, 2.68, 3.79], "O218": [-4.37, 0.3, 2.4]}, "end, those over 0.1 Å from the start": {"H243": [-1.06, 0.27, 0.57], "O133": [-1.03, 0.94, 1.27], "As99": [1.18, -1.35, -0.93], "O238": [1.65, 0.24, 1.69], "Al206": [0.66, 1.78, 1.86], "Al210": [0.94, -1.46, 1.92], "Al140": [-1.99, 2.58, 0.86], "Ga92": [2.02, 0.61, -2.36], "Ga91": [-0.67, -2.28, -2.38], "Al230": [-2.54, 0.01, 2.46], "As98": [3.04, -3.08, -0.96], "O149": [-2.37, 1.52, 3.51], "Al223": [-1.14, -2.27, 7.8], "O194": [-1.35, -3.91, 8.14], "O215": [-1.45, -1.92, 10.37], "Al180": [-1.45, -3.77, 10.9]}}, "other_routes_in_r²SCAN": ["Its top lies 0.52 eV under the given one's, and in it H243 ends bonded to As98."], "run_times": ["r²SCAN relaxation in our DFT code (242 atoms): 146 s on 16 vCPUs (AMD EPYC).", "r²SCAN single point with a search for lower states in our DFT code, 4 runs (242 atoms): 100 to 171 s each on 32 vCPUs (AMD EPYC).", "sketches of the reaction's routes from a model of springs: 5 s on 2 vCPUs (AMD EPYC).", "searches for saddles and their ends with a learned potential, and not DFT (242 atoms): 31 s on one shared H100.", "r²SCAN single point in our DFT code, 4 runs (242 atoms): 84 to 150 s each on 16 vCPUs (AMD EPYC, Intel Xeon).", "r²SCAN relaxation of a reaction's end in our DFT code, 4 runs (242 atoms): 142 to 324 s each on 16 vCPUs (AMD EPYC, AMD EPYC 9755, Intel Xeon 6975P-C).", "r²SCAN elastic band in our DFT code, 2 runs (242 atoms): 612 to 1,063 s each on 32 vCPUs (AMD EPYC, Intel Xeon).", "HSE06 relaxation in our DFT code (242 atoms): 32 s on one H200.", "HSE06 single point with a search for lower states in our DFT code (242 atoms): 48 s on one H200.", "HSE06 relaxation of a reaction's end in our DFT code, 2 runs (242 atoms): 223 to 400 s each on 32 vCPUs (AMD EPYC, Intel Xeon).", "HSE06 elastic band in our DFT code (242 atoms): 118 s on one H100.", "HSE06 single point with a search for lower states in our DFT code, 3 runs (242 atoms): 47 s each on one H100.", "HISS single point with a search for lower states in our DFT code, 3 runs (242 atoms): 61 to 63 s each on one H100.", "HISS single point with a search for lower states in our DFT code (242 atoms): 74 s on one H200.", "RPBE single point with a search for lower states in our DFT code, 4 runs (242 atoms): 78 to 111 s each on 32 vCPUs (AMD EPYC, Intel Xeon).", "r²SCAN displacements of hydrogen in our DFT code, 3 runs (242 atoms): 221 to 784 s each on 16 vCPUs (AMD EPYC, Intel Xeon)."]}